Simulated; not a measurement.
{"formula": "Sr2SiO4", "space_group": "P2_1/c", "property": "core-level binding energy in X-ray photoemission", "of": {"line": "O 1s"}, "method": {"name": "HSE06 without the valence electrons' spin–orbit coupling, with a core electron taken out of one atom in a supercell of 56 atoms, and the valence electrons relaxed (ΔSCF)", "program": "dft", "known_error": "In our tests without moments, this calculation in HSE06 missed 25 measured lines of B to Ti by 0.45 eV on average, mostly on the low side."}, "notes": ["The hole leaves the supercell charged. The DFT code adds 0.72 eV for its periodic images, with the electrons' permittivity of 3.0 to 3.1 that it gives in r²SCAN.", "Counted from the valence band's top, an energy tells as much of that top as of the atom's charge, and a spectrum that is counted from the Fermi level would lie higher.", "The sites of O are numbered as the structure lists them, and a value without a site is the mean over its atoms.", "The energies are the calculation's own, with no measured line to set their scale. In the supercell, the DFT code's search for a lower state of the electrons was off. Satellites, vibrations and surfaces are left out.", "The remaining notes are on the crystal's structure and ground state.", "The gap in r²SCAN is typically 20 to 30% too narrow, by our tests."], "structure": {"cell": {"a": 5.672, "b": 7.089, "c": 11.007, "beta": 117.84}, "sites": [["Sr", "4e", 0.0296, 0.0004, 0.3026], ["Sr", "4e", 0.3135, 0.1579, 0.0767], ["Si", "4e", 0.3394, 0.7212, 0.0812], ["O", "4e", 0.155, 0.6773, 0.6411], ["O", "4e", 0.2428, 0.6817, 0.4291], ["O", "4e", 0.2908, 0.0042, 0.5699], ["O", "4e", 0.3459, 0.2307, 0.8222]], "relaxed_in": "r²SCAN", "starting_structure": "a calculated one from the Materials Project"}, "values": {"binding_energy_from_the_valence_band_top_eV": 526.87, "binding_energy_from_the_valence_band_top_by_site_eV": {"O1": 526.9, "O2": 527.0, "O3": 526.66, "O4": 526.93}, "counted_from": "the valence band's top"}, "ground_state": {"method": "r²SCAN", "program": "dft", "energy_above_hull_meV_per_atom": 0, "magnetic_order": "none"}, "notes_on_the_results": {"notes": ["The same calculation in plain r²SCAN gives a mean of 528.36 eV. Part of that difference is the core's own, and alike in all of the element's crystals."]}, "run_times": {"this_property": ["HSE06 single point (28 atoms, 16 k-points): 18 s on 16 vCPUs (AMD EPYC).", "r²SCAN DFPT permittivity and Born charges with their ground state (28 atoms, 24 k-points, further k-points of its own for the field's response): 14 s on 16 vCPUs (AMD EPYC).", "pydefect, image-charge correction: 1 s on 4 vCPUs (AMD EPYC).", "HSE06 ΔSCF core-level binding energy from a ground state and a spin-polarised core-hole run, 4 runs (56 atoms, 8 k-points): 19 to 38 min each on 16 vCPUs, summing to 96 min.", "r²SCAN single point (28 atoms, 16 k-points): 26 s on 4 vCPUs (Intel Xeon).", "r²SCAN ΔSCF core-level binding energy from a ground state and a spin-polarised core-hole run, 4 runs (56 atoms, 8 k-points): 41 to 44 s each on 16 vCPUs (AMD EPYC), summing to 2.8 min.", "Together these used 27 vCPU-hours."]}}